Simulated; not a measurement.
{"formula": "SrAcPt2", "space_group": "Amm2", "property": "plasma frequency and Fermi velocity", "method": {"name": "r²SCAN", "program": "The DFT code and BoltzTraP2 26.3.1", "known_error": "In our tests on 28 metals, its plasma frequencies missed the measured ones by 13% in the median and were mostly too high, most of all in the magnets Fe and FeSn, at 1.7 and 2.6 times the measured."}, "notes": ["BoltzTraP2 interpolated the bands from 318 irreducible k-points. The sums over the Fermi surface are at 300 K, without spin–orbit coupling. The plasma frequency is Drude's, unscreened. All electrons are taken to have one mean free path λ, which isn't calculated. Correlations that make electrons heavier are left out."], "values": {"plasma_frequency_eV": 4.21, "rms_fermi_velocity_1e5_m_per_s": 6.29, "resistivity_times_mean_free_path_1e-16_ohm_m2": 18.3, "lowest_plasma_frequency_eV": 3.85, "highest_plasma_frequency_eV": 4.6, "resistivity_times_mean_free_path_along_best_axis_1e-16_ohm_m2": 16.4, "resistivity_times_mean_free_path_along_worst_axis_1e-16_ohm_m2": 21.0}, "structure": {"cell": {"a": 4.548, "b": 4.172, "c": 11.381}, "sites": [["Sr", "2a", 0, 0, 0], ["Ac", "2b", 0.5, 0, 0.2755], ["Pt", "2a", 0, 0, 0.7212], ["Pt", "2b", 0.5, 0, 0.5573]], "relaxed_in": "r²SCAN", "starting_structure": "a calculated one from the Alexandria database"}, "ground_state": {"method": "r²SCAN", "program": "dft", "energy_above_hull_meV_per_atom": 6, "magnetic_order": "none"}, "notes_on_the_results": {"notes": ["The plasma frequency is 4.60 eV along a, 4.13 along b and 3.85 along c, with a root mean square of 4.21. On their own k-mesh, these sums have 0.46 states per eV and atom at the Fermi level.", "The resistivity times λ is 16.4 × 10⁻¹⁶ Ω m² along a, 18.2 along b and 21.0 along c, with a harmonic mean of 18.3."]}, "run_times": {"this_property": ["r²SCAN single point with band energies, 3 runs (4 atoms, 420 k-points): from 17 s (bands at 132 k-points) to 32 s (bands at 320 k-points) on 4 vCPUs (AMD EPYC), summing to 76 s.", "BoltzTraP2, band interpolation and Boltzmann transport, 2 runs (4 atoms, 3 bands): 5 s (132 irreducible k-points) and 5 s (318 irreducible k-points) on 4 vCPUs (AMD EPYC).", "Together these used 5.7 vCPU-minutes."]}}